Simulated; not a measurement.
{"step": "CH3C(CH)CHC(CH3)CH2O* → CH3C(C)CHC(CH3)CH2O* + H*", "face": "Ru(0001)", "about": "Part of a network of reactions for the thermal atomic layer deposition of Ru on itself. The slab was cut from the crystal at rev-vdW-DF2's lattice (a = 2.711, c = 4.276 Å), and is 6.4 Å thick, with its lowest 50% of atoms held. In rev-vdW-DF2's tests of this slab with Cl, CO and an adatom, a finer k-mesh than the energies' moved an energy of adsorption by up to 0.01 eV (0.5%), a wider cell (where the site was the same) by 0.01 eV (0.6%), and more held layers by 0.07 eV (3.3%), where the percentages are of those energies' mean size.", "method": "Plane-wave PAW DFT in our DFT code. rev-vdW-DF2 made the structures and vibrations, from starts that learned potentials proposed, and r²SCAN+rVV10, optB88-vdW and RPBE are single points on those structures. optB88-vdW is close kin to rev-vdW-DF2, so their agreement shows little, and RPBE has no dispersion, so it binds large fragments too weakly. A star marks what is adsorbed. Each fragment is alone in its cell on a clean face, where a film that grows is crowded and rough. Energies are electronic, with no zero-point energy unless they say so. The slab is Ru64, with its lowest 32 atoms held, in a cell of 1.02 nm² by 25 Å, with a dipole correction. Its k-mesh is 2×2 shifted for structures and 3×3 shifted for energies, which are extrapolated from a Gaussian smearing of 0.2 eV. Each energy had a search for lower electronic states. rev-vdW-DF2's also tested for a magnet, and the other methods have spin only where it found one. Wavenumbers are with the slab held still, so by the reduced mass the stretch of a bond to one of its atoms is too low, by up to about half where that atom is much the lighter. Reactants and products are each at their lowest found, and apart, from runs that aren't among those timed here. Atoms count as bonded within 1.22 times the sum of their covalent radii plus 0.1 Å, and hollows of different stacking aren't told apart.", "search": "The learned potential PET-MAD began 18 scans and 40 guesses with the bonds half made, and refined the lowest, which it also tried at 24 other places. Another learned potential climbed from 32 copies of the lowest tops. DFT tried 2 of the lowest paths, and a lower one may exist. Moves between sites and conformers are taken to be faster than the step. One calculator jumped between all these structures, which is the likely cause of any warning on its trajectory's energy.", "known_errors": ["Against 15 barriers of small molecules on Ru, Rh, Ir and NiAl, derived from measurements (three are those of functionals that match molecular beams, one of them RPBE), the mean absolute error was 0.41 eV (46% of the mean size) in rev-vdW-DF2, 0.50 (55%) in r²SCAN+rVV10, 0.35 (39%) in optB88-vdW and 0.16 (18%) in RPBE. On average rev-vdW-DF2 put the 7 from the gas 0.56 eV (77%) too low, the 5 splittings on the surface 0.29 eV (31%) too low and the 3 recombinations 0.28 eV (22%) too high. In rev-vdW-DF2, 29 differences between them of over 0.2 eV (0.87 on average) were 58% off, and 86% had the right sign. So rev-vdW-DF2 missed our pass mark (0.2 eV and 25%, with differences under 50% off and 85% right in sign). RPBE met it. Trends between faces are barely tested. No measured case had a halogen, a precursor or a large ligand, or was on Mo or a silicide.", "A random 162 steps were searched again on PET-MAD alone, about three times as hard and from another seed. In rev-vdW-DF2 its top was over 0.1 eV lower (about 14% of a typical barrier) in 24, and that much higher in 11. Only 10 of the lower ones were converged saddles that lead to the products, and those were at most 0.5 eV lower.", "As a test of the program alone, VASP made r²SCAN+rVV10 single points on the same structures for 1099 steps of smaller fragments without spin. Its barriers differed from our DFT code's by a mean 0.004 eV (0.6% of their mean size), and by at most 0.03."], "outcome": "The top is a saddle that was converged on DFT's forces, with a negative curvature along its mode. DFT relaxations from its two sides gave the structures before and after it. Those could stop at 0.05 eV/Å, so either may be a shelf and no true minimum.", "top_above_the_reactants_eV": {"rev-vdW-DF2": 0.22, "r²SCAN+rVV10": 0.21, "optB88-vdW": 0.25, "RPBE": 0.22, "range": "0.04 eV, 18% of their mean size (0.04 eV without RPBE)"}, "reaction_energy_eV": {"rev-vdW-DF2": -0.39, "r²SCAN+rVV10": -0.44, "optB88-vdW": -0.36, "RPBE": -0.38, "range": "0.08 eV, 20% of their mean size (0.08 eV without RPBE)", "signs": "agree"}, "rates": {"about": "By transition-state theory, at kT/h over the highest in free energy of the top and the two sides, with no tunnelling, diffusion or count of equivalent paths. Where two fragments meet, a constant is per site, and is to be multiplied by both coverages. The adsorbate's atoms vibrate harmonically on a rigid slab, with imaginary modes and those under 50 cm⁻¹ raised to that, which understates the entropy of what is loosely bound.", "°C": [200, 300, 400], "forward": {"rev-vdW-DF2_zero_point_change_to_the_top_eV": -0.1, "rev-vdW-DF2_prefactor_over_the_top_at_300_°C_per_s": "9.6e+12", "log10_rate_constant_per_s": {"rev-vdW-DF2": [11.7, 12.0, 12.2], "r²SCAN+rVV10": [11.7, 12.0, 12.2], "optB88-vdW": [11.4, 11.7, 12.0], "RPBE": [11.6, 11.9, 12.1], "range": [0.3, 0.3, 0.2], "range_without_RPBE": [0.3, 0.3, 0.2]}}, "backward": {"rev-vdW-DF2_zero_point_change_to_the_top_eV": -0.01, "rev-vdW-DF2_prefactor_over_the_top_at_300_°C_per_s": "9.9e+12", "log10_rate_constant_per_s": {"rev-vdW-DF2": [6.6, 7.8, 8.6], "r²SCAN+rVV10": [6.2, 7.4, 8.3], "optB88-vdW": [6.6, 7.8, 8.6], "RPBE": [6.6, 7.8, 8.6], "range": [0.4, 0.4, 0.3], "range_without_RPBE": [0.4, 0.4, 0.3]}}}, "in_rev-vdW-DF2": {"apart": {"CH3C(CH)CHC(CH3)CH2O*": "C to 3 Ru; H to 1 Ru; C to 1 Ru (×3); O to 2 Ru", "CH3C(C)CHC(CH3)CH2O*": "C to 3 Ru; C to 1 Ru (×3); O to 2 Ru", "H*": "H to 3 Ru"}, "along_the_path": {"before": {"eV_against_the_top_on_the_structures_mesh": -0.23, "parting_C1–H2_Å": 1.17, "bonded": "C to 3 Ru; H to 1 Ru; C to 1 Ru (×3); O to 2 Ru"}, "top": {"eV_against_the_top_on_the_structures_mesh": 0.0, "parting_C1–H2_Å": 1.57, "bonded": "C to 3 Ru; H to 1 Ru; C to 1 Ru (×3); O to 2 Ru"}, "after": {"eV_against_the_top_on_the_structures_mesh": -0.59, "parting_C1–H2_Å": 3.15, "bonded": "C to 3 Ru; H to 3 Ru; C to 1 Ru (×3); O to 2 Ru"}}, "at_the_top": {"bonds_to_the_slab_Å": {"C1–Ru(s)": [2.02, 2.03, 2.08], "H2–Ru(s)": [1.68], "C3–Ru(s)": [2.19], "C8–Ru(s)": [2.42], "C10–Ru(s)": [2.2], "O18–Ru(s)": [2.1, 2.11]}, "own_bonds_Å": {"C1–C3": 1.44, "C3–C4": 1.51, "C3–C8": 1.47, "C8–C10": 1.44, "C10–C11": 1.52, "C10–C15": 1.53, "C15–O18": 1.43}, "bader_charge_e": -1.12, "bader_charges_e": {"C1": -0.44, "C3": -0.07, "C4": 0.03, "C8": -0.12, "C10": -0.09, "C11": 0.02, "C15": 0.49, "O18": -0.98}, "work_function_eV": {"clean": 5.3, "with_it": 4.25}, "d_band_centre_of_the_bonded_atoms_when_clean_eV": -1.46, "largest_move_of_a_slab_atom_Å": 0.15, "wavenumbers_cm-1": "796i 87 121 143 179 183 216 248 274 285 314 330 385 397 428 450 480 523 537 588 653 797 874 885 934 948 957 998 1007 1013 1106 1176 1221 1253 1294 1320 1346 1351 1383 1406 1412 1423 1427 1429 1805 2875 2886 2907 2937 2944 2950 2964 2969 2996", "structure_Å": "C1 0.00 0.00 1.31; H2 -1.30 -0.76 1.77; C3 1.08 -0.45 2.14; C4 0.96 -1.60 3.12; H5 1.89 -2.18 3.16; H6 0.75 -1.21 4.13; H7 0.14 -2.28 2.84; C8 2.33 0.32 2.16; H9 3.20 -0.28 2.48; C10 2.49 1.75 2.30; C11 3.76 2.19 3.01; H12 4.63 1.58 2.71; H13 4.00 3.24 2.78; H14 3.64 2.11 4.10; C15 1.27 2.55 2.74; H16 1.60 3.46 3.27; H17 0.64 1.95 3.43; O18 0.42 2.98 1.67; Ru(s) -0.01 1.63 0.11; Ru(s) 1.39 -0.84 0.02; Ru(s) -1.39 -0.83 0.09; Ru(s) 2.75 1.55 0.12; Ru(s) 1.32 3.87 0.00"}}, "run_times": ["a search for a fragment's poses with the learned potential PET-MAD (82 atoms): 462 s on 16 vCPUs (AMD EPYC).", "a search for a step's saddles with the learned potential PET-MAD (82 atoms): 572 s on 16 vCPUs (AMD EPYC).", "rev-vdW-DF2 search for a saddle and its ends in our DFT code, with the learned potential PET-MAD choosing the steps (82 atoms): 496 s on 16 vCPUs (AMD EPYC).", "rev-vdW-DF2 relaxation of a slab in our DFT code (64 atoms): 29 s on 16 vCPUs (AMD EPYC).", "rev-vdW-DF2 single point on a slab in our DFT code, with a search for lower electronic states, 3 runs (64 to 82 atoms): 18 to 333 s each on 16 vCPUs (AMD EPYC).", "r²SCAN+rVV10 single point on a slab in our DFT code, with a search for lower electronic states, 2 runs (64 to 82 atoms): 115 to 137 s each on 16 vCPUs (AMD EPYC).", "optB88-vdW single point on a slab in our DFT code, with a search for lower electronic states, 2 runs (64 to 82 atoms): 35 to 49 s each on 16 vCPUs (AMD EPYC).", "RPBE single point on a slab in our DFT code, with a search for lower electronic states, 2 runs (64 to 82 atoms): 31 to 32 s each on 16 vCPUs (AMD EPYC).", "searches for saddles and their ends with a learned potential, and not DFT (82 atoms): 21 s on one shared H100.", "rev-vdW-DF2 force constants of an adsorbate by finite differences in our DFT code, 3 runs (82 atoms): 476 to 533 s each on 16 vCPUs (AMD EPYC)."]}